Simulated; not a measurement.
{"material": "Au(001) on Si₂N₂O(010) (sinoite structure)", "family": "metal films on covalent crystals", "design": {"metal": "Au(001)", "substrate": "Si2N2O(010)"}, "interface": "Au(001) on Si₂N₂O(010) (sinoite structure)", "metal_structure": "fcc", "model": "A clean film on a clean face, at 0 K. It is strained to a common cell with at least six of its atoms to a layer, and never to a smaller one or a multiple of that, even where the two lattices match, so it usually meets the face at many different sites. The work of adhesion is the work to part them, or twice the metal's surface energy if that is less. The contact angle follows from it by the Young–Dupré equation.", "method": "r²SCAN+rVV10 with PAW at 450 eV, in the DFT code. The learned potential PET-MAD searched for the face's reconstruction and the film's placing, and DFT relaxed the lowest that it found, with the ceramic's lower half held and the film's outer layers rigid. There is no dipole correction. Each material's crystal and surface energy, and an insulator's band edges, were calculated once beforehand, and aren't among this design's timed runs.", "check_against_measurements": {"summary": "This method failed its check. The work of adhesion was compared with published wetting, mostly read at second hand. Nearly all is of liquid drops, whose works were divided by 0.78, the median ratio of the liquids' measured tensions to the calculated surface energies. On 27 pairs, changes were 0.65 J/m² off, where 0.45 was allowed and predicting none gives 0.61, and the values were 0.7 J/m² too high on average, perhaps because the measured faces were oxidised. Changes of metal on one crystal were 0.44 off, against 0.70, and changes of crystal 0.92, against 0.36. The angle was not scored, and the height and the barrier are unchecked. Only six of the listed crystals were compared, and no film of Sb, Bi or a compound.", "properties": {}}, "work_of_adhesion_J_per_m2": 1.27, "work_to_part_J_per_m2": 1.27, "work_to_part_before_sides_relax_J_per_m2": 2.14, "work_to_part_by_PET_MAD_J_per_m2": 0.85, "given_back_as_sides_relax_J_per_m2": {"film": 0.2, "ceramic": 0.67}, "contact_angle_degrees": 95, "metal_surface_energy_J_per_m2": 1.39, "ceramic_surface_energy_mean_of_both_faces_J_per_m2": 2.42, "first_layer_above_highest_ceramic_atom_angstrom": 1.94, "first_layer_to_nearest_ceramic_atom": {"Au–N": {"least_angstrom": 2.1, "mean_angstrom": 2.83, "film_atoms": 10, "film_atoms_near_the_least": 4, "near_means_within_angstrom": 0.35}, "Au–Si": {"least_angstrom": 2.35, "mean_angstrom": 2.95, "film_atoms": 10, "film_atoms_near_the_least": 4, "near_means_within_angstrom": 0.35}, "Au–O": {"least_angstrom": 2.94, "mean_angstrom": 3.24, "film_atoms": 10, "film_atoms_near_the_least": 6, "near_means_within_angstrom": 0.35}}, "in_the_top_angstrom_of_a_cell_of_the_bare_face": "2 N, 2 O and 2 Si", "area_angstrom2": 85.9, "film_principal_strains": [0.0569, -0.0329], "angle_as_laid_between_film_shortest_in_plane_bond_and_face_shortest_repeat_degrees": 17.0, "k_mesh": [3, 3, 1], "electron_barrier_with_HSE06_edges_eV": 4.44, "ceramic_HSE06_gap_on_its_mesh_eV": 6.68, "barrier_range_over_the_middle_atoms_eV": 0.33, "barrier_definition": "The bulk's HSE06 conduction edge, lined up on the electrostatic potential at the slab's middle atoms, less the slab's r²SCAN+rVV10 Fermi level. The range is the span of those atoms' line-ups. That span is between single sites of a thin, relaxed slab, and isn't the mean's error. In 173 test designs the innermost atoms alone moved the mean by at most about 0.25 eV.", "bulk_HSE06_and_r2SCAN_edges_seconds_on_16_CPUs": 11, "crystals": ["Si₂N₂O is indexed in Cmc21, with a = 8.867 Å, b = 5.481 Å, c = 4.845 Å, as DFT relaxed it. It started from the Crystallography Open Database's entry 2000185, which PET-MAD relaxed first."], "structure_relaxed_by_PET_MAD": {"cell_angstrom": [[-8.867, 0.0, 0.0], [0.0, -9.69, 0.0], [0.0, 0.0, 26.196]], "elements": ["N", "N", "N", "N", "Si", "Si", "Si", "Si", "O", "O", "O", "O", "Si", "Si", "Si", "Si", "N", "N", "N", "N", "N", "N", "N", "N", "Si", "Si", "Si", "Si", "O", "O", "O", "O", "Si", "Si", "Si", "Si", "N", "N", "N", "N", "N", "N", "N", "N", "Si", "Si", "Si", "Si", "O", "O", "O", "O", "Si", "Si", "Si", "Si", "N", "N", "N", "N", "Au", "Au", "Au", "Au", "Au", "Au", "Au", "Au", "Au", "Au", "Au", "Au", "Au", "Au", "Au", "Au", "Au", "Au", "Au", "Au", "Au", "Au", "Au", "Au", "Au", "Au", "Au", "Au", "Au", "Au", "Au", "Au", "Au", "Au", "Au", "Au", "Au", "Au", "Au", "Au"], "positions_angstrom": [[-6.323, -0.723, 5.5], [-6.323, -5.568, 5.5], [-2.544, -0.723, 5.5], [-2.544, -5.568, 5.5], [-5.902, -2.215, 5.893], [-5.902, -7.06, 5.893], [-2.966, -2.215, 5.892], [-2.966, -7.06, 5.892], [-4.434, -2.824, 5.568], [-4.434, -7.669, 5.568], [-0.0, -0.122, 6.425], [-0.0, -4.967, 6.425], [-7.265, -4.863, 6.689], [-7.265, -0.018, 6.689], [-1.602, -4.863, 6.689], [-1.602, -0.018, 6.689], [-6.849, -3.183, 6.904], [-6.849, -8.028, 6.904], [-2.018, -3.183, 6.904], [-2.018, -8.028, 6.904], [-1.917, -0.745, 8.267], [-1.917, -5.59, 8.267], [-6.95, -0.745, 8.267], [-6.95, -5.59, 8.267], [-1.562, -2.421, 8.415], [-1.562, -7.266, 8.415], [-7.304, -2.42, 8.415], [-7.304, -7.265, 8.415], [0.0, -2.687, 8.77], [0.0, -7.532, 8.77], [-4.431, -0.22, 9.124], [-4.437, -5.138, 9.163], [-2.876, -4.838, 9.485], [-2.86, -9.677, 9.508], [-6.01, -4.872, 9.52], [-6.003, -9.689, 9.491], [-2.533, -3.156, 9.626], [-2.475, -8.008, 9.657], [-6.328, -3.188, 9.611], [-6.394, -8.024, 9.658], [-6.375, -0.794, 10.982], [-6.354, -5.618, 11.051], [-2.562, -0.716, 11.046], [-2.467, -5.579, 11.014], [-6.002, -2.462, 11.15], [-6.012, -7.308, 11.202], [-2.852, -2.401, 11.177], [-2.84, -7.26, 11.186], [-4.42, -2.703, 11.511], [-4.422, -7.471, 11.412], [-0.083, -0.12, 11.755], [0.073, -5.264, 11.956], [-7.231, -4.828, 12.312], [-7.377, -9.677, 12.126], [-1.417, -4.701, 12.006], [-1.63, -9.594, 12.279], [-6.977, -3.17, 12.333], [-6.83, -8.127, 12.45], [-1.726, -3.099, 12.241], [-2.012, -7.952, 12.483], [-6.783, -5.69, 14.472], [-4.307, -4.603, 14.563], [-1.681, -3.818, 14.364], [-7.45, -1.768, 13.832], [-5.753, -8.528, 14.385], [-3.161, -7.409, 14.354], [-0.526, -6.542, 14.616], [-4.735, -1.698, 14.587], [-2.12, -10.497, 14.436], [-8.53, -9.265, 14.858], [-8.52, -4.459, 16.429], [-5.893, -3.552, 16.578], [-3.11, -2.594, 16.617], [-0.433, -1.754, 16.544], [-7.555, -7.376, 16.676], [-4.866, -6.586, 16.492], [-2.295, -5.444, 16.563], [-6.658, -10.425, 16.579], [-4.065, -9.359, 16.472], [-1.468, -8.358, 16.681], [-6.695, -5.48, 18.646], [-4.035, -4.511, 18.646], [-1.375, -3.542, 18.646], [-7.582, -2.573, 18.646], [-5.808, -8.387, 18.646], [-3.148, -7.418, 18.646], [-0.488, -6.449, 18.646], [-4.922, -1.604, 18.646], [-2.261, -10.325, 18.646], [-8.468, -9.356, 18.646], [-8.468, -4.511, 20.696], [-5.808, -3.542, 20.696], [-3.148, -2.573, 20.696], [-0.488, -1.604, 20.696], [-7.582, -7.418, 20.696], [-4.922, -6.449, 20.696], [-2.262, -5.48, 20.696], [-6.695, -10.325, 20.696], [-4.035, -9.356, 20.696], [-1.375, -8.387, 20.696]]}, "structure_relaxed_by_DFT": {"cell_angstrom": [[-8.867, 0.0, 0.0], [0.0, -9.69, 0.0], [0.0, 0.0, 26.196]], "elements": ["N", "N", "N", "N", "Si", "Si", "Si", "Si", "O", "O", "O", "O", "Si", "Si", "Si", "Si", "N", "N", "N", "N", "N", "N", "N", "N", "Si", "Si", "Si", "Si", "O", "O", "O", "O", "Si", "Si", "Si", "Si", "N", "N", "N", "N", "N", "N", "N", "N", "Si", "Si", "Si", "Si", "O", "O", "O", "O", "Si", "Si", "Si", "Si", "N", "N", "N", "N", "Au", "Au", "Au", "Au", "Au", "Au", "Au", "Au", "Au", "Au", "Au", "Au", "Au", "Au", "Au", "Au", "Au", "Au", "Au", "Au", "Au", "Au", "Au", "Au", "Au", "Au", "Au", "Au", "Au", "Au", "Au", "Au", "Au", "Au", "Au", "Au", "Au", "Au", "Au", "Au"], "positions_angstrom": [[-6.323, -0.723, 5.5], [-6.323, -5.568, 5.5], [-2.544, -0.723, 5.5], [-2.544, -5.568, 5.5], [-5.902, -2.215, 5.893], [-5.902, -7.06, 5.893], [-2.966, -2.215, 5.892], [-2.966, -7.06, 5.892], [-4.434, -2.824, 5.568], [-4.434, -7.669, 5.568], [-0.0, -0.122, 6.425], [-0.0, -4.967, 6.425], [-7.265, -4.863, 6.689], [-7.265, -0.018, 6.689], [-1.602, -4.863, 6.689], [-1.602, -0.018, 6.689], [-6.849, -3.183, 6.904], [-6.849, -8.028, 6.904], [-2.018, -3.183, 6.904], [-2.018, -8.028, 6.904], [-1.917, -0.745, 8.267], [-1.917, -5.59, 8.267], [-6.95, -0.745, 8.267], [-6.95, -5.59, 8.267], [-1.562, -2.421, 8.415], [-1.562, -7.266, 8.415], [-7.304, -2.42, 8.415], [-7.304, -7.265, 8.415], [0.0, -2.687, 8.77], [0.0, -7.532, 8.77], [-4.433, -0.233, 9.127], [-4.438, -5.147, 9.156], [-2.881, -4.834, 9.474], [-2.862, -9.681, 9.503], [-6.008, -4.869, 9.51], [-6.004, -9.69, 9.49], [-2.54, -3.152, 9.626], [-2.482, -8.01, 9.652], [-6.32, -3.184, 9.61], [-6.389, -8.022, 9.659], [-6.369, -0.789, 10.992], [-6.348, -5.61, 11.048], [-2.562, -0.714, 11.048], [-2.471, -5.575, 11.004], [-5.995, -2.456, 11.146], [-6.003, -7.299, 11.196], [-2.854, -2.398, 11.176], [-2.841, -7.255, 11.171], [-4.418, -2.706, 11.534], [-4.417, -7.466, 11.422], [-0.076, -0.119, 11.74], [0.078, -5.274, 11.949], [-7.229, -4.827, 12.31], [-7.376, -9.675, 12.135], [-1.409, -4.707, 11.986], [-1.62, -9.583, 12.271], [-6.996, -3.161, 12.314], [-6.807, -8.129, 12.447], [-1.72, -3.11, 12.228], [-2.007, -7.94, 12.468], [-6.756, -5.682, 14.451], [-4.256, -4.627, 14.489], [-1.632, -3.74, 14.355], [-7.43, -1.804, 13.858], [-5.746, -8.551, 14.348], [-3.164, -7.416, 14.323], [-0.524, -6.527, 14.534], [-4.734, -1.738, 14.516], [-2.153, -10.468, 14.42], [-8.541, -9.245, 14.77], [-8.519, -4.462, 16.343], [-5.889, -3.561, 16.468], [-3.121, -2.602, 16.536], [-0.428, -1.769, 16.429], [-7.567, -7.381, 16.571], [-4.871, -6.6, 16.418], [-2.297, -5.464, 16.466], [-6.676, -10.437, 16.454], [-4.072, -9.384, 16.411], [-1.471, -8.359, 16.569], [-6.702, -5.492, 18.496], [-4.042, -4.523, 18.496], [-1.382, -3.554, 18.496], [-7.589, -2.585, 18.496], [-5.815, -8.399, 18.496], [-3.155, -7.43, 18.496], [-0.495, -6.461, 18.496], [-4.929, -1.616, 18.496], [-2.268, -10.337, 18.496], [-8.475, -9.368, 18.496], [-8.475, -4.523, 20.547], [-5.815, -3.554, 20.547], [-3.155, -2.585, 20.547], [-0.495, -1.616, 20.547], [-7.589, -7.43, 20.547], [-4.929, -6.461, 20.547], [-2.269, -5.492, 20.547], [-6.702, -10.337, 20.547], [-4.042, -9.368, 20.547], [-1.382, -8.399, 20.547]]}, "run_times": ["search of a film's placings with PET-MAD (100 atoms): 77 s on 16 vCPUs (AMD EPYC).", "r²SCAN+rVV10 relaxation of a slab, 5 runs (40 to 100 atoms): 83 to 488 s each on 16 vCPUs (AMD EPYC, Intel Xeon).", "r²SCAN+rVV10 levels of a slab (100 atoms): 74 s on 16 vCPUs (Intel Xeon)."]}